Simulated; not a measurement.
{"formula": "AgClF", "space_group": "C2/c", "property": "effective masses", "method": {"name": "r²SCAN without spin–orbit coupling or phonons, as the bare bands' conductivity masses, averaged over each edge's carriers at 300 K", "program": "The DFT code and BoltzTraP2 26.3.1", "known_error": "We have no test on magnets, whose masses depend strongly on the functional."}, "notes": ["A carrier's mass is the harmonic mean over directions.", "The distance to the next band is the least at one k-point, among the states within 0.1 eV of the edge.", "The moments are held in their order, which a real crystal may have lost at 300 K. Another order, even of nearly the same energy, can halve or double a heavy mass.", "The remaining notes are on the crystal's structure and ground state.", "r²SCAN can choose the wrong magnetic order, or give one to a crystal that really has none."], "caution": "Some of these results are doubtful; see the notes after them.", "values": {"electron_mass_mₑ": 0.5, "electron_masses_by_direction_mₑ": {"normal to the bc plane": 0.31, "along b": 0.43, "along c": 2.8}, "electron_density_of_states_mass_mₑ": 1.3, "effective_density_of_conduction_states_at_300_K_per_cm3": 3.8e+19, "distance_to_the_next_conduction_band_of_its_spin_eV": 0.0, "hole_mass_mₑ": 0.63, "hole_masses_by_direction_mₑ": {"along b": 0.4, "at 7° from a": 0.48, "at 7° from the normal to the ab plane": 5.3}, "hole_density_of_states_mass_mₑ": 1.6, "effective_density_of_valence_states_at_300_K_per_cm3": 5.2e+19, "distance_to_the_next_valence_band_of_its_spin_eV": 0.11}, "structure": {"cell": {"a": 5.893, "b": 5.772, "c": 7.216, "beta": 100.89}, "sites": [["Ag", "4c", 0.25, 0.25, 0], ["Cl", "4e", 0, 0.5348, 0.25], ["F", "4a", 0, 0, 0]], "relaxed_in": "r²SCAN", "starting_structure": "a calculated one from the Open Quantum Materials Database"}, "ground_state": {"method": "r²SCAN", "program": "dft", "energy_above_hull_meV_per_atom": 4, "magnetic_order": "antiferromagnetic"}, "notes_on_the_results": {"notes": ["The gap of these bands, 0.19 eV, is well under HSE06's, 1.65, so their edges may be other states than the real ones, or have other shapes.", "The magnetic cell is twice as large as the crystal's primitive cell. That folds the bands, so the next band can be the same one, brought from another wavevector.", "The remaining notes are on the crystal's structure and ground state.", "In r²SCAN, a gap as narrow as this crystal's is often half the real one, or less."]}, "run_times": {"this_property": ["r²SCAN single point with band energies, 7 runs (12 atoms, 360 k-points, spin-polarised): from 12 s (bands at 66 k-points) to 57 s (bands at 320 k-points) on 16 vCPUs, summing to 4.2 min.", "BoltzTraP2, band interpolation and Boltzmann transport (12 atoms, 10 bands, 730 irreducible k-points): 27 s on 4 vCPUs (Intel Xeon).", "Together these used 68 vCPU-minutes."]}}